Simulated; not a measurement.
{"formula": "DyRhIn5", "space_group": "P4/mmm", "property": "electric field gradients and quadrupole couplings", "method": {"name": "r²SCAN", "program": "our DFT code", "known_error": "In our tests on 74 crystals, 83 quadrupole couplings of various elements lay typically 10% from the measured ones, and within 25% four times in five, though small ones can be far off."}, "notes": ["The gradients are for atoms at rest. Vzz is the tensor's principal value of largest size. A coupling is the size of eQVzz/h, for the isotope's tabulated quadrupole moment Q (Stone, IAEA, INDC(NDS)-0833, 2021). A site's number counts its element's sites in the structure's order.", "Spin–orbit coupling is left out, which can move the gradients at and beside In. In our tests it moved some heavy elements' by next to nothing, and Bi's in Bi₂Se₃ by over half.", "In our tests on five metals of lanthanides with 4f in the core, each relaxed in both codes, our DFT code's and VASP's gradients at atoms other than the lanthanide and Pt differed by up to a quarter, and small ones and their asymmetries by more.", "Any hyperfine field from the 4f moments of Dy is left out.", "The remaining notes are on the crystal's structure and ground state.", "Dy is calculated as trivalent, with its 4f electrons held in the core, so their moment and levels are left out. Its PAW file is pslibrary's, regenerated with an added f projector that was set by agreement with VASP."], "caution": "Some of these results are doubtful; see the notes after them.", "structure": {"cell": {"a": 4.623, "c": 7.429}, "sites": [["Dy", "1a", 0, 0, 0], ["Rh", "1b", 0, 0, 0.5], ["In", "1c", 0.5, 0.5, 0], ["In", "4i", 0, 0.5, 0.301]], "relaxed_in": "r²SCAN", "starting_structure": "a calculated one from the Materials Project"}, "values": {"sites": {"Dy": {"Vzz_1e21_V_per_m2": null}, "Rh": {"Vzz_1e21_V_per_m2": -0.12, "asymmetry": 0.0}, "In1": {"Vzz_1e21_V_per_m2": 7.92, "asymmetry": 0.0, "Vzz_axis": "along c", "isotope": "115In", "quadrupole_coupling_size_MHz": 148, "highest_NQR_line_MHz": 24.6}, "In2": {"Vzz_1e21_V_per_m2": 20.1, "asymmetry": 0.46, "Vzz_axis": "at right angles to c", "isotope": "115In", "quadrupole_coupling_size_MHz": 374, "highest_NQR_line_MHz": 61.3}}}, "ground_state": {"method": "r²SCAN", "program": "our DFT code", "energy_above_hull_meV_per_atom": 0, "magnetic_order_without_4f_moments": "none"}, "notes_on_the_results": {"notes": ["In 10²¹ V/m², Vzz comes out as −2.16 (asymmetry 0.00) at Dy. That isn't given as a value, since the 4f electrons are frozen as a round shell, which leaves out their own gradient.", "By Löwdin's projections, In1's p orbital along the axis of Vzz holds 0.64 electrons, and the two across it 0.74 each on average; In2's p orbital along the axis of Vzz holds 0.51 electrons, and the two across it 0.74 each on average. These counts move charge from anions to cations, so they compare only between sites with like neighbours, and to about 0.03 electron. In our tests such counts followed large changes of a gradient, but not always those of about 10%.", "At Rh, a coarser mesh of k-points may change the gradient by up to a quarter, or by 0.04 × 10²¹ V/m² where it is small."]}, "run_times": {"this_property": ["Our DFT code, r²SCAN single point with electric field gradients (7 atoms, 2,592 k-points): 17 s on 16 vCPUs (AMD EPYC).", "Our DFT code, r²SCAN single point with electric field gradients (7 atoms, 1,210 k-points): 19 s on 4 vCPUs (AMD EPYC).", "Our DFT code, r²SCAN single point (7 atoms, 576 k-points): 24 s on 4 vCPUs (AMD EPYC).", "Together these used 7.4 vCPU-minutes."]}}